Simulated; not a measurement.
{"formula": "HfTiFe", "space_group": "Imma", "property": "plasma frequency and Fermi velocity", "method": {"name": "r²SCAN", "program": "The DFT code and BoltzTraP2 26.3.1", "known_error": "In our tests on 28 metals, its plasma frequencies missed the measured ones by 13% in the median and were mostly too high, most of all in the magnets Fe and FeSn, at 1.7 and 2.6 times the measured."}, "notes": ["BoltzTraP2 interpolated the bands from 865 irreducible k-points. The sums over the Fermi surface are at 300 K, without spin–orbit coupling. The plasma frequency is Drude's, unscreened. All electrons are taken to have one mean free path λ, which isn't calculated. Correlations that make electrons heavier are left out.", "These are the figures of the magnetic order that is given, and can change much with that order.", "The remaining notes are on the crystal's structure and ground state.", "r²SCAN puts the magnetic metals Cr, Fe and Co too low in energy beside many of their compounds, so one that has been made can seem unstable, most of all where that element is among its competing phases.", "r²SCAN can give a metal moments that are too large, or that the real one lacks, and can choose the wrong order."], "structure": {"cell": {"a": 5.159, "b": 5.413, "c": 7.045}, "sites": [["Hf", "4e", 0, 0.25, 0.6175], ["Ti", "4a", 0, 0, 0], ["Fe", "4c", 0.25, 0.25, 0.25]], "relaxed_in": "r²SCAN", "starting_structure": "a calculated one from the Alexandria database"}, "values": {"plasma_frequency_eV": 2.8, "rms_fermi_velocity_1e5_m_per_s": 3.32, "resistivity_times_mean_free_path_1e-16_ohm_m2": 22.4, "lowest_plasma_frequency_eV": 2.28, "highest_plasma_frequency_eV": 3.29, "resistivity_times_mean_free_path_along_best_axis_1e-16_ohm_m2": 16.2, "resistivity_times_mean_free_path_along_worst_axis_1e-16_ohm_m2": 32.1, "spin_polarisation_of_current_percent": 18}, "ground_state": {"method": "r²SCAN", "program": "dft", "energy_above_hull_meV_per_atom": 20, "magnetic_order": "ferrimagnetic"}, "notes_on_the_results": {"notes": ["The plasma frequency is 3.29 eV along a, 2.73 along b and 2.28 along c, with a root mean square of 2.80.", "The resistivity times λ is 16.2 × 10⁻¹⁶ Ω m² along a, 24.2 along b and 32.1 along c, with a harmonic mean of 22.4.", "The mean plasma frequency is 2.16 eV for the majority spin and 1.79 eV for the minority spin, which add in squares. In these sums the two spins have 0.30 and 0.14 states per eV and atom, with root-mean-square velocities of 3.10 and 3.75 × 10⁵ m/s. With one relaxation time, the current's spin polarisation is 18%, in favour of the majority spin."]}, "run_times": {"this_property": ["r²SCAN single point with band energies, 5 runs (6 atoms, 10×10×10 k-mesh, spin-polarised): from 13 s (bands at 343 k-points) to 27 s (bands at 865 k-points) on 16 vCPUs (AMD EPYC), summing to 1.8 min.", "BoltzTraP2, band interpolation and Boltzmann transport, 3 runs (6 atoms): from 5 s (11 bands, 125 irreducible k-points) to 9 s (12 bands, 865 irreducible k-points) on 4 vCPUs (AMD EPYC), summing to 19 s.", "Together these used 30 vCPU-minutes."]}}